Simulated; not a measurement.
{"formula": "ZnInSnSe4", "space_group": "Imma", "property": "band gap", "method": {"name": "HSE06, without phonons or spin–orbit coupling, but for the values that name the coupling", "program": "dft", "known_error": "In our tests HSE06 closed several narrow gaps, of up to 0.3 eV, and an optical one of 0.75 eV. A zero can also be false where the real crystal has a lower symmetry."}, "notes": ["The calculation keeps the crystal's symmetry, so it could miss a gap that needs orbitals or charges to order, or atoms to pair."], "structure": {"cell": {"a": 7.784, "b": 7.965, "c": 11.342}, "sites": [["Zn", "4e", 0, 0.25, 0.6271], ["In", "4a", 0, 0, 0], ["Sn", "4c", 0.25, 0.25, 0.25], ["Se", "8h", 0, 0.0024, 0.7561], ["Se", "8i", 0.2433, 0.25, 0.0024]], "relaxed_in": "r²SCAN+rVV10", "starting_structure": "a calculated one from the Alexandria database"}, "values": {"band_gap_eV": 0.0, "band_gap_with_spin_orbit_eV": 0.0}, "ground_state": {"method": "r²SCAN+rVV10", "program": "dft", "energy_above_hull_meV_per_atom": 82, "band_gap_eV": 0.0, "band_gap_with_spin_orbit_eV": 0.0, "magnetic_order": "none"}, "notes_on_the_results": {"notes": ["When HSE06 is made self-consistent with spin–orbit coupling, there is still no gap."]}, "run_times": {"this_property": ["HSE06 single point with band energies (14 atoms, 48 k-points, bands at 6 k-points): 36 s on 16 vCPUs (AMD EPYC).", "r²SCAN+SOC single point with band energies (14 atoms, 72 k-points, with a search for the band edges over many further k-points): 19 s on 16 vCPUs (AMD EPYC).", "HSE06+SOC single point with band energies (14 atoms, 48 k-points, bands at 2 k-points): 4.4 min on 32 vCPUs (AMD EPYC).", "r²SCAN single point (14 atoms, 3×3×3 k-mesh): 9 s on 4 vCPUs (AMD EPYC).", "r²SCAN single point (14 atoms, 300 k-points): 17 s on 16 vCPUs (AMD EPYC).", "r²SCAN single point with band energies (14 atoms, 5×5×5 k-mesh, bands at 102 k-points): 20 s on 16 vCPUs (AMD EPYC).", "Together these used 2.8 vCPU-hours."]}}